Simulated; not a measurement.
{"formula": "Tl2Au4S3", "space_group": "Pmmn", "property": "infrared spectrum", "method": {"name": "r²SCAN, from the harmonic vibrations at Γ and the Born charges", "program": "dft", "known_error": "In our tests of r²SCAN on 200 measured infrared and Raman lines of 41 crystals, half of the frequencies were within 1.6% and nine in ten within 7%, soft ones worst, but no intensity was compared with a measurement."}, "notes": ["By symmetry, the optical modes are 7Ag + 3B1g + 5B2g + 6B3g, seen in Raman spectra alone; 9B1u + 8B2u + 7B3u, seen in infrared spectra alone; and 6Au, seen in neither.", "Only a few kinds of bond are examined in naming a mode's motion, so it may also stretch others.", "The lines are at their harmonic, transverse frequencies. Stability away from Γ wasn't calculated. Intensities are areas, averaged over directions and for a mole of the formula as it's written. A relative one has the largest as 100, and is null where symmetry forbids the line. Brackets give the direction of the field that is absorbed. Only the main shares of the kinetic energy are given.", "The values leave out spin–orbit coupling.", "The remaining notes are on the crystal's structure and ground state.", "The gap in r²SCAN is typically 20 to 30% too narrow, by our tests.", "With spin–orbit coupling a gap in r²SCAN is usually too narrow, so it needn't be nearer the real one than the gap without."], "caution": "Some of these results are doubtful; see the notes after them.", "values": {"infrared_active_lines": 24, "strongest_line_cm-1": 308, "its_intensity_km_per_mol": 310, "total_intensity_km_per_mol": 958, "highest_polar_longitudinal_frequency_cm-1": 364, "lines": [{"frequency_cm-1": 15, "symmetry": "B3u (∥ a)", "relative_intensity": 3, "raman_active": false, "kinetic_energy": "Tl 76%, Au 18%"}, {"frequency_cm-1": 15, "symmetry": "B2g", "relative_intensity": null, "raman_active": true, "kinetic_energy": "Tl 89%"}, {"frequency_cm-1": 18, "symmetry": "Au", "relative_intensity": null, "raman_active": false, "kinetic_energy": "Au 75%, Tl 16%"}, {"frequency_cm-1": 28, "symmetry": "Ag", "relative_intensity": null, "raman_active": true, "kinetic_energy": "Tl 80%, Au 16%"}, {"frequency_cm-1": 29, "symmetry": "B2u (∥ b)", "relative_intensity": 0, "raman_active": false, "kinetic_energy": "Au 91%"}, {"frequency_cm-1": 29, "symmetry": "Au", "relative_intensity": null, "raman_active": false, "kinetic_energy": "Tl 79%, Au 18%"}, {"frequency_cm-1": 31, "symmetry": "B1g", "relative_intensity": null, "raman_active": true, "kinetic_energy": "Tl 92%"}, {"frequency_cm-1": 32, "symmetry": "B2g", "relative_intensity": null, "raman_active": true, "kinetic_energy": "Tl 89%"}, {"frequency_cm-1": 35, "symmetry": "B3u (∥ a)", "relative_intensity": 3, "raman_active": false, "kinetic_energy": "Tl 72%, Au 25%"}, {"frequency_cm-1": 37, "symmetry": "B1u (∥ c)", "relative_intensity": 10, "raman_active": false, "kinetic_energy": "Tl 51%, Au 44%"}, {"frequency_cm-1": 38, "symmetry": "B3g", "relative_intensity": null, "raman_active": true, "kinetic_energy": "Au 80%, S 17%"}, {"frequency_cm-1": 42, "symmetry": "B2u (∥ b)", "relative_intensity": 20, "raman_active": false, "kinetic_energy": "Tl 67%, Au 29%"}, {"frequency_cm-1": 46, "symmetry": "B3g", "relative_intensity": null, "raman_active": true, "kinetic_energy": "Tl 84%"}, {"frequency_cm-1": 51, "symmetry": "B1u (∥ c)", "relative_intensity": 6, "raman_active": false, "kinetic_energy": "Au 75%, Tl 21%"}, {"frequency_cm-1": 58, "symmetry": "B3u (∥ a)", "relative_intensity": 3, "raman_active": false, "kinetic_energy": "Au 87%"}, {"frequency_cm-1": 59, "symmetry": "Au", "relative_intensity": null, "raman_active": false, "kinetic_energy": "Au 99%"}, {"frequency_cm-1": 61, "symmetry": "Ag", "relative_intensity": null, "raman_active": true, "kinetic_energy": "Au 64%, Tl 22%"}, {"frequency_cm-1": 63, "symmetry": "B2g", "relative_intensity": null, "raman_active": true, "kinetic_energy": "Au 83%, Tl 17%"}, {"frequency_cm-1": 65, "symmetry": "Ag", "relative_intensity": null, "raman_active": true, "kinetic_energy": "Tl 57%, Au 43%"}, {"frequency_cm-1": 65, "symmetry": "B1g", "relative_intensity": null, "raman_active": true, "kinetic_energy": "Au 92%"}, {"frequency_cm-1": 65, "symmetry": "Au", "relative_intensity": null, "raman_active": false, "kinetic_energy": "Au 98%"}, {"frequency_cm-1": 65, "symmetry": "B3u (∥ a)", "relative_intensity": 0, "raman_active": false, "kinetic_energy": "Au 97%"}, {"frequency_cm-1": 66, "symmetry": "B2u (∥ b)", "relative_intensity": 0, "raman_active": false, "kinetic_energy": "Au 95%"}, {"frequency_cm-1": 69, "symmetry": "B3g", "relative_intensity": null, "raman_active": true, "kinetic_energy": "Au 85%"}, {"frequency_cm-1": 70, "symmetry": "B1u (∥ c)", "relative_intensity": 0, "raman_active": false, "kinetic_energy": "Tl 62%, Au 37%"}, {"frequency_cm-1": 75, "symmetry": "B3u (∥ a)", "relative_intensity": 3, "raman_active": false, "kinetic_energy": "Au 93%"}, {"frequency_cm-1": 78, "symmetry": "Au", "relative_intensity": null, "raman_active": false, "kinetic_energy": "Au 94%"}, {"frequency_cm-1": 82, "symmetry": "B1u (∥ c)", "relative_intensity": 2, "raman_active": false, "kinetic_energy": "Au 88%"}, {"frequency_cm-1": 86, "symmetry": "B2u (∥ b)", "relative_intensity": 0, "raman_active": false, "kinetic_energy": "Au 96%"}, {"frequency_cm-1": 87, "symmetry": "Ag", "relative_intensity": null, "raman_active": true, "kinetic_energy": "Au 54%, Tl 41%"}, {"frequency_cm-1": 92, "symmetry": "B1u (∥ c)", "relative_intensity": 1, "raman_active": false, "kinetic_energy": "Au 68%, Tl 25%"}, {"frequency_cm-1": 109, "symmetry": "B2u (∥ b)", "relative_intensity": 0, "raman_active": false, "kinetic_energy": "Au 92%"}, {"frequency_cm-1": 110, "symmetry": "B1u (∥ c)", "relative_intensity": 0, "raman_active": false, "kinetic_energy": "Au 90%"}, {"frequency_cm-1": 163, "symmetry": "B2g", "relative_intensity": null, "raman_active": true, "kinetic_energy": "S 94%"}, {"frequency_cm-1": 166, "symmetry": "B3u (∥ a)", "relative_intensity": 30, "raman_active": false, "kinetic_energy": "S 93%"}, {"frequency_cm-1": 259, "symmetry": "Ag", "relative_intensity": null, "raman_active": true, "kinetic_energy": "S 96%", "motion": "stretches Au–S"}, {"frequency_cm-1": 260, "symmetry": "B3g", "relative_intensity": null, "raman_active": true, "kinetic_energy": "S 98%", "motion": "stretches Au–S"}, {"frequency_cm-1": 291, "symmetry": "B2u (∥ b)", "relative_intensity": 20, "raman_active": false, "kinetic_energy": "S 82%, Au 18%", "motion": "stretches Au–S"}, {"frequency_cm-1": 292, "symmetry": "B1u (∥ c)", "relative_intensity": 0, "raman_active": false, "kinetic_energy": "S 80%, Au 20%", "motion": "stretches Au–S"}, {"frequency_cm-1": 306, "symmetry": "Ag", "relative_intensity": null, "raman_active": true, "kinetic_energy": "S 100%", "motion": "stretches Au–S"}, {"frequency_cm-1": 306, "symmetry": "B3g", "relative_intensity": null, "raman_active": true, "kinetic_energy": "S 90%", "motion": "stretches Au–S"}, {"frequency_cm-1": 308, "symmetry": "B1u (∥ c)", "relative_intensity": 100, "raman_active": false, "kinetic_energy": "S 89%", "motion": "stretches Au–S"}, {"frequency_cm-1": 311, "symmetry": "Ag", "relative_intensity": null, "raman_active": true, "kinetic_energy": "S 81%, Au 19%", "motion": "stretches Au–S"}, {"frequency_cm-1": 325, "symmetry": "B2u (∥ b)", "relative_intensity": 7, "raman_active": false, "kinetic_energy": "S 91%", "motion": "stretches Au–S"}, {"frequency_cm-1": 326, "symmetry": "B1u (∥ c)", "relative_intensity": 23, "raman_active": false, "kinetic_energy": "S 92%", "motion": "stretches Au–S"}, {"frequency_cm-1": 334, "symmetry": "Au", "relative_intensity": null, "raman_active": false, "kinetic_energy": "S 83%, Au 17%", "motion": "stretches Au–S"}, {"frequency_cm-1": 334, "symmetry": "B3u (∥ a)", "relative_intensity": 53, "raman_active": false, "kinetic_energy": "S 83%, Au 17%", "motion": "stretches Au–S"}, {"frequency_cm-1": 334, "symmetry": "B2g", "relative_intensity": null, "raman_active": true, "kinetic_energy": "S 100%", "motion": "stretches Au–S"}, {"frequency_cm-1": 335, "symmetry": "B1g", "relative_intensity": null, "raman_active": true, "kinetic_energy": "S 100%", "motion": "stretches Au–S"}, {"frequency_cm-1": 361, "symmetry": "B2u (∥ b)", "relative_intensity": 24, "raman_active": false, "kinetic_energy": "S 90%", "motion": "stretches Au–S"}, {"frequency_cm-1": 364, "symmetry": "B3g", "relative_intensity": null, "raman_active": true, "kinetic_energy": "S 91%", "motion": "stretches Au–S"}]}, "structure": {"origin_choice": 2, "cell": {"a": 7.574, "b": 12.181, "c": 4.804}, "sites": [["Tl", "4f", 0.5257, 0.25, 0.2615], ["Au", "4c", 0, 0, 0], ["Au", "4e", 0.25, 0.0918, 0.5551], ["S", "2a", 0.25, 0.25, 0.8245], ["S", "4e", 0.25, 0.5568, 0.2487]], "relaxed_in": "r²SCAN", "starting_structure": "a measured one from the Crystallography Open Database"}, "ground_state": {"method": "r²SCAN", "program": "dft", "energy_above_hull_meV_per_atom": 0, "magnetic_order": "none"}, "notes_on_the_results": {"notes": ["The Born charges, as means over directions and each element's atoms, are 2.12 for Tl, 0.17 for Au and −1.64 for S. A line's dipole needn't follow from the mean Born charges, since their principal values run from −0.83 to 1.56 for Au and from −2.69 to −1.25 for S.", "The lowest vibration at Γ, at 15 cm⁻¹, is too near zero to tell whether the crystal would distort.", "The remaining notes are on the crystal's structure and ground state.", "Its volume ends 6% larger than in the measured structure from which it began, which is beyond the usual error."]}, "run_times": {"this_property": ["r²SCAN DFPT Γ-point phonons, permittivity and Born charges with their ground state (18 atoms, 60 k-points, further k-points of its own for the field's response): 3.6 min on 16 vCPUs (Intel Xeon).", "r²SCAN DFPT Γ-point phonons with their ground state (18 atoms, 210 k-points): 2.5 min on 16 vCPUs (AMD EPYC).", "Together these used 98 vCPU-minutes."]}}